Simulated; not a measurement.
{"formula": "KInS2", "space_group": "C2/c", "property": "relaxed structure and ground state", "method": {"name": "r²SCAN", "program": "VASP 6.6.1", "in_general": "The crystal is relaxed with density functional theory in VASP, a plane-wave PAW code, using r²SCAN, a meta-GGA functional, with spin. DFT starts from a learned potential's guess (PET-MAD or PET-OMat) where that lies near the starting structure, and from the starting structure too where the guess goes far. A few collinear magnetic orders are tried wherever a moment survives, and the relaxation keeps the starting symmetry unless such an order lowers it. All this is at 0 K, for perfectly ordered crystals, without zero-point energy, spin–orbit coupling, a Hubbard U or long-range dispersion forces. VASP gives the energies, forces and stresses, and our own optimiser moves the atoms and the cell, with the stress corrected for the finite cutoff."}, "structure": {"cell": {"a": 11.077, "b": 11.079, "c": 15.061, "beta": 100.69}, "sites": [["K", "8f", 0.0343, 0.1882, 0.3826], ["K", "8f", 0.2169, 0.4387, 0.1188], ["In", "8f", 0.1002, 0.1883, 0.6547], ["In", "8f", 0.1481, 0.4364, 0.8457], ["S", "4e", 0, 0.429, 0.25], ["S", "4e", 0, 0.9467, 0.25], ["S", "8f", 0.0491, 0.3127, 0.9475], ["S", "8f", 0.2014, 0.0632, 0.5544], ["S", "8f", 0.241, 0.188, 0.2494]], "relaxed_in": "r²SCAN", "starting_structure": "a measured one from the Crystallography Open Database", "before_relaxation": {"space_group": "C2/c", "cell": {"a": 11.003, "b": 10.995, "c": 15.021, "beta": 100.6}, "sites": [["K", "8f", 0.0342, 0.1874, 0.384], ["K", "8f", 0.2168, 0.4382, 0.1165], ["In", "8f", 0.1004, 0.1885, 0.6552], ["In", "8f", 0.1478, 0.4361, 0.8448], ["S", "4e", 0, 0.4284, 0.25], ["S", "4e", 0, 0.9487, 0.25], ["S", "8f", 0.0485, 0.3129, 0.9464], ["S", "8f", 0.2017, 0.0643, 0.5557], ["S", "8f", 0.2403, 0.1879, 0.2494]]}}, "values": {"volume_Å3_per_atom": 28.38, "density_g_per_cm3": 3.19, "formation_energy_eV_per_atom": -1.169, "cohesive_energy_eV_per_atom": 3.45, "band_gap_eV": 2.65, "least_direct_gap_eV": 2.65, "magnetic_order": "none"}, "measured": ["Measured at an unlisted temperature: a = 11.003 Å, b = 10.995 Å, c = 15.021 Å and β = 100.60° (Eisenmann and Hofmann, Zeitschrift für Kristallographie 195, 318, 1991; COD 8104474). The relaxed volume is 1.7% larger. In the measured cell, the relaxed fractional coordinates put every atom within 0.04 Å of its measured place."], "notes_on_the_results": {"notes": ["Relaxed KInS₂: space group C2/c, 32 atoms in the primitive cell, 28.38 Å³ per atom, 3.19 g/cm³", "Neighbours: K1 has 6 S at 3.19 to 3.32 Å [distorted KS₆ trigonal prism]. K2 has 6 S at 3.21 to 3.39 Å [distorted KS₆ trigonal prism; 2 more S at 4.02 to 4.05 Å]. In1 and In2 have 4 S at 2.46 to 2.47 Å [InS₄ tetrahedron, angles 105 to 112°]. S1, S2 and S5 have 2 In at 2.47 Å (106° apart) and 4 K at 3.31 to 3.39 Å. S3 and S4 have 2 In at 2.46 to 2.47 Å (104 to 106° apart) and 2 K at 3.19 to 3.23 Å. The shortest In–In distance is 3.89 Å, K–In 3.89 Å and K–K 3.91 Å.", "Formation energy: −1.169 eV per atom, from bcc K (space group Im-3m), tetragonal In (space group I4/mmm) and orthorhombic S₈ (space group Fddd).", "Magnetism: no moments survive from a start with parallel spins.", "Band gap (r²SCAN): 2.65 eV, direct, at Γ. The valence bands are as high at a point near k = (0.12, 0.13, −0.04), to within 0.01 eV. Here k is in the reciprocal axes of the conventional cell."]}, "run_times": {"this_calculation": ["The learned potential PET-MAD, first guess at the structure, which DFT may not use (32 atoms): 13 s on 4 vCPUs (AMD EPYC).", "VASP, r²SCAN single point, 2 runs (32 atoms): 6.3 min (9 k-points, spin-polarised, light settings) and 8.7 min (24 k-points) on 16 vCPUs.", "The learned potential PET-OMat, finite-difference Hessian to precondition DFT's relaxation (32 atoms): 12 s on 4 vCPUs (Intel Xeon).", "VASP, r²SCAN relaxation (32 atoms, 9 k-points, 3 steps): 10 min on 16 vCPUs (AMD EPYC).", "VASP, r²SCAN single point with band energies (32 atoms, 12 k-points, bands at 78 k-points): 55 min on 16 vCPUs (Intel Xeon).", "Together these used 21 vCPU-hours."]}}